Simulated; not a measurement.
{"formula": "GaAlTe3", "space_group": "Cc", "property": "point defect", "of": {"defect": "N on Te's site", "site": ["Te", "4a", 0.3623, 0.4225, 0.6183]}, "method": {"name": "r²SCAN+rVV10 supercell at one k-point, searched from several starting structures in PBEsol, corrected for its size, and set against HSE06's band edges", "program": "VASP 6.6.1, with our DFT code for the band edges and the permittivity, and pydefect 0.10.1 for the correction", "known_error": "Twenty-four acceptors' levels were 0.26 eV from measured ones on average, and mostly too deep; formation energies were 0.5 eV off for Schottky and Frenkel pairs, nearly all in halides, and a like calculation of neutral oxygen vacancies was 0.8 eV off."}, "notes": ["N₂ is taken as no richer than at 1000 K and 1 bar, and all else is at 0 K.", "Only the nearest neighbours are listed, so longer bonds may be left out.", "The remaining notes are on the crystal's structure and ground state.", "Without spin–orbit coupling, a narrow gap in r²SCAN+rVV10 of a compound of Sb, Te, Hg or Tl can be too wide as well as too narrow.", "With spin–orbit coupling a gap in r²SCAN+rVV10 is usually too narrow, so it needn't be nearer the real one than the gap without."], "caution": "Some of these results are doubtful; see the notes after them.", "values": {"host_band_gap_eV": 1.4, "stable_charges": [0, -1], "transition_levels": [{"charges": "0/-1", "above_valence_band_eV": 0.04, "below_conduction_band_eV": 1.36, "kind": "shallow acceptor"}], "formation_energy_with_fermi_level_at_valence_band_top_eV": {"0": 2.84, "-1": 2.88}, "formation_energy_with_fermi_level_in_mid_gap_eV": 2.18, "growth_for_these_energies": {"favours_the_defect": "most", "chemical_potentials_from_elements_at_0_K_eV": {"N": -2.12, "Te": -0.05}, "in_equilibrium_with": ["solid Al₂Te₃ from the Materials Project", "solid Ga₂Te₃ from the Materials Project", "solid AlN from the Materials Project", "solid Ga₂Te₅ from the Materials Project"]}}, "structure": {"cell": {"a": 7.243, "b": 12.686, "c": 7.218, "beta": 108.55}, "sites": [["Ga", "4a", 0, 0.2505, 0], ["Al", "4a", 0.0284, 0.0866, 0.5042], ["Te", "4a", 0.3623, 0.4225, 0.6183], ["Te", "4a", 0.3894, 0.2375, 0.1119], ["Te", "4a", 0.3994, 0.083, 0.6456]], "relaxed_in": "r²SCAN+rVV10", "starting_structure": "a calculated one, made by putting other elements into a structure from the Materials Project or the Crystallography Open Database and relaxing it with the learned potential PET-OMat"}, "ground_state": {"method": "r²SCAN+rVV10", "program": "our DFT code", "energy_above_hull_meV_per_atom": 2, "magnetic_order": "none"}, "notes_on_the_results": {"notes": ["Charges from +1 to −1 were calculated, in a supercell of 50 atoms whose images lie 11.7 Å apart. There, at one mean-value k-point, away from Γ, VASP relaxed twelve defect structures with PBEsol, and then, with r²SCAN+rVV10, the best at each charge that the defect held. A relaxation stops, often at its first step in the second functional, once it is predicted to gain under 4 meV more in the first or 8 meV in the second, and that gain is counted. One that runs out of steps may have up to 50 meV left. The size correction (after Kumagai and Oba) uses a static permittivity of 10.7 to 13.4 by axis. Of three sites it is on the one that is lowest at a charge of −1, by 0.60 and 1.43 eV in PBEsol. Its other charges were started only there, and on another site its levels may differ.", "Aligned by the mean electrostatic potential, HSE06's valence-band top lies 0.23 eV below r²SCAN+rVV10's, and its conduction-band bottom 0.19 eV above r²SCAN+rVV10's, whose gap is 0.98 eV with the supercell's settings. These values leave out spin–orbit coupling, which narrows the ground state's gap by 0.15 eV. Unless it is said below, a deep level stays put while those edges move, so its depth changes by that edge's shift.", "The level (0/−1) is shallow: no deeper state of its hole was found by a search that began in PBEsol, and a hydrogen-like model with a calculated band mass of 0.42 free-electron masses binds it by roughly 0.043 eV.", "At a charge of −1, it has 2 Al at 1.84 Å and 1 Ga at 1.91 Å, where Te had 1 Ga at 2.66 Å and 2 Al at 2.66 Å, and lies 0.8 Å off the site.", "These energies put the crystal 2 meV per atom above its competing phases of other formulas, which is within the functional's error, so it is taken as level with them, which narrows the chemical potentials' range or fixes them.", "With the Fermi level at the valence-band top, the formation energy is 6.48 eV at a charge of +1. By these runs that charge is never stable, and in a larger cell the defect may not keep it."]}, "run_times": {"this_property": ["Our DFT code, r²SCAN single point, 2 runs (10 atoms): 13 s (36 k-points) and 28 s (5×5×5 k-mesh) on 4 vCPUs.", "Our DFT code, r²SCAN single point with band energies (10 atoms, 36 k-points, bands at 79 k-points): 13 s on 16 vCPUs (AMD EPYC).", "Our DFT code, r²SCAN single point with band energies, 3 runs (10 atoms, 36 k-points): from 18 s (bands at 10 k-points) to 29 s (bands at 45 k-points) on 4 vCPUs (AMD EPYC), summing to 69 s.", "Our DFT code, HSE06 single point with band energies (10 atoms, 60 k-points, bands at 4 k-points): 3.8 min on 16 vCPUs (Intel Xeon).", "Our DFT code, r²SCAN single point with band energies (10 atoms, 4×4×4 k-mesh, bands at 4 k-points): 19 s on 4 vCPUs (Intel Xeon).", "Our DFT code, r²SCAN DFPT Γ-point phonons, permittivity and Born charges with their ground state (10 atoms, 80 k-points, 7×7×7 k-mesh for the density and further k-points of its own for the field's response): 6.0 min on 16 vCPUs (Intel Xeon).", "pydefect, finite-size charge corrections, 11 runs: 1 to 3 s each on 4 vCPUs, summing to 26 s.", "Its runs, timed or not, include those on the perfect crystal, and any on an element, but not those behind its hull of competing phases."]}}